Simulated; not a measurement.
{"formula": "CoPa2SnO8", "space_group": "Cmmm", "property": "magnetic ground state among collinear orders", "method": {"name": "r²SCAN+U (U = 2.3 eV on Co)", "program": "dft", "known_error": "On oxides and halides with a U in our tests, it told rightly whether a magnet has a net moment or is an antiferromagnet in 158 of 184, missed measured ordered moments by 0.3 μB on average, and gave an order to 10 of 11 that really have none."}, "notes": ["The moments are spins alone, and a site's is that within a sphere whose radius is about 0.4 of its atom's shortest bond.", "The values with spin–orbit coupling rest on a further run, with no atom moved and the spins started along c. All the others leave it out.", "Few compounds of Pa have been made, so a missing competing phase is likelier than usual.", "In our tests on oxides, the gap in r²SCAN with a U missed measured ones by 0.5 eV on average, and was about as often too wide as too narrow.", "With spin–orbit coupling a gap in r²SCAN+U is usually too narrow, so it needn't be nearer the real one than the gap without."], "caution": "Some of these results are doubtful; see the notes after them.", "values": {"magnetic_order": "antiferromagnetic", "kind_of_order_is_decided_in_this_method": true, "net_moment_μB_per_formula_unit": 0.0, "site_moments_μB": {"Co": [2.61, -2.61]}, "with_spin_orbit": {"sizes_of_spin_moments_μB": {"Co": 2.61}}, "without_it_on_the_same_k_points": {"sizes_of_spin_moments_μB": {"Co": 2.61}}, "list_of_orders": [{"order": "the ground state's order (spins opposed in half of the Co–Co pairs at 4.80 Å and all at 7.05 Å)", "energy_meV_per_magnetic_atom": -1.2}, {"order": "spins opposed in half of the Co–Co pairs at 4.80 Å and none at 7.05 Å", "energy_meV_per_magnetic_atom": -0.9}, {"order": "spins opposed in all of the Co–Co pairs at 4.80 Å and all at 7.05 Å", "energy_meV_per_magnetic_atom": -0.5}, {"order": "spins opposed in none of the Co–Co pairs at 4.80 Å and all at 7.05 Å", "energy_meV_per_magnetic_atom": -0.4}, {"order": "parallel spins", "energy_meV_per_magnetic_atom": 0}]}, "structure": {"cell": {"a": 6.729, "b": 6.856, "c": 7.045}, "sites": [["Co", "2a", 0, 0, 0], ["Pa", "4l", 0, 0.5, 0.2465], ["Sn", "2d", 0, 0, 0.5], ["O", "4g", 0.3017, 0, 0], ["O", "4h", 0.3038, 0, 0.5], ["O", "8n", 0, 0.1909, 0.2681]], "relaxed_in": "r²SCAN+U (U = 2.3 eV on Co)", "starting_structure": "a calculated one from the Alexandria database"}, "ground_state": {"method": "r²SCAN+U", "program": "dft", "energy_above_hull_meV_per_atom": 66}, "notes_on_the_results": {"notes": ["By their coarse meshes of k-points, the list's energies can be several meV off.", "Spins are opposed in half of the Co–Co pairs at 4.80 Å and in all at 6.73 Å. The spins form alternating (111) layers, 4.0 Å apart.", "This is the lowest state found from seven collinear starts. The list's distances and energies, per Co, are from rougher runs with fewer k-points, on the structure relaxed from parallel spins. With the full k-points, and relaxed only where that promised a gain, this state lies 1.2 meV per Co below parallel spins. Relaxing this order promised next to no gain, so its structure is the one to which the parallel start relaxed. The list leaves out further states, from 0.0 up.", "The electrons with a U may settle in several states, and this is the lowest that a search found in this cell."]}}